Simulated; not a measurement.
{"series": "Monolayers with Os on the site of an anion", "what_changes": "the host", "about": "These values are gathered from the members' own records, and the series may have further members that aren't given here. A pair of members is compared in the methods that have both. The methods disagree on it if two put it in opposite orders, each by more than any stated margin, and it's otherwise too close to tell if one is within that margin. Signs are counted likewise. A percentage is null where the mean size is within the margin. Agreement between methods doesn't show that they're right.", "quantities": [{"quantity": "the neutral defect's formation energy, with every element from its own phase, in eV", "methods_and_checks": ["Plane-wave DFT, of single defects or pairs in free-standing monolayers, in cells of 72 to 252 sites at Γ, with no spin–orbit coupling. Each charge's lowest shape and spin was searched for, and charged cells are corrected to a lone defect. HSE06, r²SCAN+rVV10 and rev-vdW-DF2 are relaxed on their own lattices. The screened hybrid, whose exact exchange follows the sheet's screening, is a single point on HSE06's structure. X_Y is X on a site of Y, v a vacancy, ad an adatom and i an interstitial. The levels missed their lab check, by about 15% of the gap against 12 that were measured on substrates, and ordered those no better than chance. HSE06's type of doping was right in 24 of 26 cases. No formation energy was checked against a measurement."], "members": [{"member": "Os_S in MoS₂", "note": "Its reservoir is a metal that HSE06 suits poorly.", "HSE06": 6.02, "r²SCAN+rVV10": 6.35, "rev-vdW-DF2": 6.3}, {"member": "Os_S in WS₂", "note": "Its reservoir is a metal that HSE06 suits poorly.", "HSE06": 6.14, "r²SCAN+rVV10": 6.44, "rev-vdW-DF2": 6.38}, {"member": "Os_Se in WSe₂", "note": "Its reservoir is a metal that HSE06 suits poorly.", "HSE06": 5.67, "r²SCAN+rVV10": 5.75, "rev-vdW-DF2": 5.39}, {"member": "Os_Se in MoSe₂", "note": "Its reservoir is a metal that HSE06 suits poorly.", "HSE06": 5.66, "r²SCAN+rVV10": 5.76, "rev-vdW-DF2": 5.41}, {"member": "Os_Te in MoTe₂", "note": "Its reservoir is a metal that HSE06 suits poorly.", "HSE06": 4.36, "r²SCAN+rVV10": 4.45, "rev-vdW-DF2": 4.13}, {"member": "Os_N in h-BN", "note": "Its reservoir is a metal that HSE06 suits poorly. The defect bends or strains the whole cell, so its energies depend on the cell's size, and a substrate would change them.", "HSE06": 8.82, "r²SCAN+rVV10": 9.29, "rev-vdW-DF2": 8.97}], "agreement": {"margin": 0.1, "all methods": {"on_each_member's_sign": {"agree": 6, "disagree": 0}, "on_each_pair's_order": {"agree": 13, "disagree": 0, "too_close_to_tell": 2}}, "r²SCAN+rVV10 against HSE06": {"on_each_member's_sign": {"agree": 6, "disagree": 0}, "on_each_pair's_order": {"agree": 13, "disagree": 0, "too_close_to_tell": 2}, "mean_difference": 0.228, "mean_absolute_difference_as_percent_of_the_mean_size": 3.7, "mean_absolute_difference_in_changes_between_members_as_percent_of_their_mean_size": 11.9}, "rev-vdW-DF2 against HSE06": {"on_each_member's_sign": {"agree": 6, "disagree": 0}, "on_each_pair's_order": {"agree": 13, "disagree": 0, "too_close_to_tell": 2}, "mean_difference": -0.015, "mean_absolute_difference_as_percent_of_the_mean_size": 3.9, "mean_absolute_difference_in_changes_between_members_as_percent_of_their_mean_size": 19.3}}}, {"quantity": "the (+1/0) level, in eV above the middle of each method's own gap", "methods_and_checks": ["Plane-wave DFT, of single defects or pairs in free-standing monolayers, in cells of 72 to 252 sites at Γ, with no spin–orbit coupling. Each charge's lowest shape and spin was searched for, and charged cells are corrected to a lone defect. HSE06, r²SCAN+rVV10 and rev-vdW-DF2 are relaxed on their own lattices. The screened hybrid, whose exact exchange follows the sheet's screening, is a single point on HSE06's structure. X_Y is X on a site of Y, v a vacancy, ad an adatom and i an interstitial. The levels missed their lab check, by about 15% of the gap against 12 that were measured on substrates, and ordered those no better than chance. HSE06's type of doping was right in 24 of 26 cases. No formation energy was checked against a measurement."], "members": [{"member": "Os_S in MoS₂", "note": "HSE06's gap is 2.22 eV.", "HSE06": -0.38, "screened hybrid": -0.37, "r²SCAN+rVV10": -0.39, "rev-vdW-DF2": -0.47}, {"member": "Os_S in WS₂", "note": "HSE06's gap is 2.36 eV.", "HSE06": -0.61, "screened hybrid": -0.59, "r²SCAN+rVV10": -0.58, "rev-vdW-DF2": -0.65}, {"member": "Os_Se in WSe₂", "note": "HSE06's gap is 2.08 eV.", "HSE06": -0.62, "screened hybrid": -0.6, "r²SCAN+rVV10": -0.67, "rev-vdW-DF2": -0.91}, {"member": "Os_Se in MoSe₂", "note": "HSE06's gap is 1.98 eV.", "HSE06": -0.46, "screened hybrid": -0.45, "r²SCAN+rVV10": -0.54, "rev-vdW-DF2": -0.82}, {"member": "Os_Te in MoTe₂", "note": "HSE06's gap is 1.57 eV.", "HSE06": -0.69, "screened hybrid": -0.65, "r²SCAN+rVV10": -0.62, "rev-vdW-DF2": -0.7}, {"member": "Os_N in h-BN", "note": "HSE06's gap is 5.67 eV.", "HSE06": -2.29, "screened hybrid": -2.07, "r²SCAN+rVV10": -2.53, "rev-vdW-DF2": -2.37}], "agreement": {"margin": 0.1, "all methods": {"on_each_member's_sign": {"agree": 6, "disagree": 0}, "on_each_pair's_order": {"agree": 8, "disagree": 2, "too_close_to_tell": 5}}, "screened hybrid against HSE06": {"on_each_member's_sign": {"agree": 6, "disagree": 0}, "on_each_pair's_order": {"agree": 11, "disagree": 0, "too_close_to_tell": 4}, "mean_difference": 0.0533, "mean_absolute_difference_as_percent_of_the_mean_size": 6.3, "mean_absolute_difference_in_changes_between_members_as_percent_of_their_mean_size": 11.1}, "r²SCAN+rVV10 against HSE06": {"on_each_member's_sign": {"agree": 6, "disagree": 0}, "on_each_pair's_order": {"agree": 9, "disagree": 0, "too_close_to_tell": 6}, "mean_difference": -0.0467, "mean_absolute_difference_as_percent_of_the_mean_size": 9.5, "mean_absolute_difference_in_changes_between_members_as_percent_of_their_mean_size": 18.7}, "rev-vdW-DF2 against HSE06": {"on_each_member's_sign": {"agree": 6, "disagree": 0}, "on_each_pair's_order": {"agree": 8, "disagree": 2, "too_close_to_tell": 5}, "mean_difference": -0.145, "mean_absolute_difference_as_percent_of_the_mean_size": 17.2, "mean_absolute_difference_in_changes_between_members_as_percent_of_their_mean_size": 24.5}}}, {"quantity": "the (0/-1) level, in eV above the middle of each method's own gap", "methods_and_checks": ["Plane-wave DFT, of single defects or pairs in free-standing monolayers, in cells of 72 to 252 sites at Γ, with no spin–orbit coupling. Each charge's lowest shape and spin was searched for, and charged cells are corrected to a lone defect. HSE06, r²SCAN+rVV10 and rev-vdW-DF2 are relaxed on their own lattices. The screened hybrid, whose exact exchange follows the sheet's screening, is a single point on HSE06's structure. X_Y is X on a site of Y, v a vacancy, ad an adatom and i an interstitial. The levels missed their lab check, by about 15% of the gap against 12 that were measured on substrates, and ordered those no better than chance. HSE06's type of doping was right in 24 of 26 cases. No formation energy was checked against a measurement."], "members": [{"member": "Os_S in MoS₂", "note": "HSE06's gap is 2.22 eV. At the charge -1, r²SCAN+rVV10 has another shape or spin than HSE06, and rev-vdW-DF2 starts from that.", "HSE06": 1.07, "screened hybrid": 1.05, "r²SCAN+rVV10": 0.87, "rev-vdW-DF2": 0.66}, {"member": "Os_S in WS₂", "note": "HSE06's gap is 2.36 eV.", "HSE06": 0.95, "screened hybrid": 0.93, "r²SCAN+rVV10": 0.83, "rev-vdW-DF2": 0.61}, {"member": "Os_Se in WSe₂", "note": "HSE06's gap is 2.08 eV.", "HSE06": 0.49, "screened hybrid": 0.48, "r²SCAN+rVV10": 0.47, "rev-vdW-DF2": 0.49}, {"member": "Os_Se in MoSe₂", "note": "HSE06's gap is 1.98 eV.", "HSE06": 0.43, "screened hybrid": 0.45, "r²SCAN+rVV10": 0.44, "rev-vdW-DF2": 0.47}, {"member": "Os_Te in MoTe₂", "note": "HSE06's gap is 1.57 eV.", "HSE06": 0.22, "screened hybrid": 0.27, "r²SCAN+rVV10": 0.26, "rev-vdW-DF2": 0.34}, {"member": "Os_N in h-BN", "note": "HSE06's gap is 5.67 eV.", "HSE06": 0.86, "screened hybrid": 1.13, "r²SCAN+rVV10": 0.5, "rev-vdW-DF2": 0.5}], "agreement": {"margin": 0.1, "all methods": {"on_each_member's_sign": {"agree": 6, "disagree": 0}, "on_each_pair's_order": {"agree": 9, "disagree": 1, "too_close_to_tell": 5}}, "screened hybrid against HSE06": {"on_each_member's_sign": {"agree": 6, "disagree": 0}, "on_each_pair's_order": {"agree": 12, "disagree": 0, "too_close_to_tell": 3}, "mean_difference": 0.0483, "mean_absolute_difference_as_percent_of_the_mean_size": 9.7, "mean_absolute_difference_in_changes_between_members_as_percent_of_their_mean_size": 27.3}, "r²SCAN+rVV10 against HSE06": {"on_each_member's_sign": {"agree": 6, "disagree": 0}, "on_each_pair's_order": {"agree": 10, "disagree": 0, "too_close_to_tell": 5}, "mean_difference": -0.108, "mean_absolute_difference_as_percent_of_the_mean_size": 18.7, "mean_absolute_difference_in_changes_between_members_as_percent_of_their_mean_size": 44.2}, "rev-vdW-DF2 against HSE06": {"on_each_member's_sign": {"agree": 6, "disagree": 0}, "on_each_pair's_order": {"agree": 10, "disagree": 0, "too_close_to_tell": 5}, "mean_difference": -0.158, "mean_absolute_difference_as_percent_of_the_mean_size": 31.6, "mean_absolute_difference_in_changes_between_members_as_percent_of_their_mean_size": 67.8}}}]}